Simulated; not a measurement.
{"material": "amorphous SiO₂/largely crystalline HfO₂ with an oxide layer of 75% Sr and 25% Tc", "family": "dipole layers between amorphous silica and largely crystalline hafnia", "design": {"dopant": "Tc", "codopant": "Sr", "share": 75}, "added_cations_1e14_per_cm2": {"Sr": 5.44, "Tc": 1.81}, "method": "Learned potentials made this structure. NEP89 quenched the two films, and PET-MAD relaxed them, and then, with every mass set to 25 u, melted the middle of the stack at 5000 K, held it at 3200 K for 4.5 ps, cooled it to 1400 K in 9 ps and then to 100 K, and relaxed it. r²SCAN at 500 eV (PAW, Γ point, dipole correction) then relaxed it for up to 12 steps, towards 0.12 eV/Å. Atoms tagged 0 stayed where the potentials put them, and those tagged 2 moved as one body. The undoped stacks' and crystalline oxides' values were calculated beforehand in the DFT code, with the same PAW files. A threshold shift is the vacuum step of a blank, which is the same stack with a layer of HfO₂, less this stack's. In trials with Tc alone, no chain of bonds joined the silica to the hafnia in 8 of 11 cells. The shift of such a cell is that of two separate faces with the oxide between them, and not of a bonded gate stack.", "check_against_measurements": "This method missed its check: for six elements, differences between mean shifts were 0.32 V off, where 0.25 was allowed and predicting no change gives 0.44. That supports a large change's direction, and not its size. The other quantities are unchecked. Measured with Sr alone, in other stacks: the most negative of five caps of unknown dose (Kirsch et al., Applied Physics Letters, 2008), whose shifts were 0.25 to 0.6 V in size (Sivasubramani et al., VLSI Symposium 2007). No measured shift was compared for Tc.", "limits": "There is no silicon channel, gate metal or fixed charge, and the layer was put at the interface by hand. The potentials have no explicit long-range electrostatics. PET-MAD's energies favour large dipoles more than r²SCAN's do, so it probably exaggerates differences between layers. The slab's free faces can set its gap. The melt's height is fixed by an assumed volume for each oxide, which the added thickness mostly repeats.", "note": "This is one small glass. Its step scatters from glass to glass by 0.6 to 1.2 V, depending on the layer, so only the mean of many is a prediction. A state's shares are as the DFT code divides it among the atoms, and another division would give other shares.", "zero_of_the_shifts": "The blank only adds HfO₂ to HfO₂, which should shift nothing, yet its vacuum step lies 0.26 ± 0.05 V from that of the stack with no layer, for an unknown cause. So the zero of these shifts is unsure by about that much, and those from the blank were mostly more negative than the measured ones.", "threshold_shift_of_all_cells_V": {"mean": -0.883, "standard_error": 0.09, "cells": 110, "mean_from_the_stack_with_no_layer": -0.602}, "r2SCAN": {"vacuum_step_hafnia_less_silica_eV": 0.788, "slab_gap_eV": 0.403, "highest_filled_state_shares": {"O": 0.94, "Si": 0.0, "Hf": 0.05, "Sr": 0.01, "Tc": 0.0}, "lowest_empty_state_shares": {"O": 0.46, "Si": 0.01, "Hf": 0.01, "Sr": 0.01, "Tc": 0.51}, "threshold_shift_V": -2.281, "largest_force_left_eV_per_angstrom": 0.108, "dopants": {"Sr": {"effective_coordination_number": 5.0, "oxygen_bond_angstrom": 2.544, "share_of_its_oxygens_on_Si": 0.42, "share_of_its_oxygens_on_Hf": 0.67}, "Tc": {"effective_coordination_number": 4.26, "oxygen_bond_angstrom": 1.742, "share_of_its_oxygens_on_Si": 0.22, "share_of_its_oxygens_on_Hf": 0.33}}, "Si_O_Si_bridges": 42, "oxygens_on_one_Si": 12, "O_O_bonds": 0}, "HSE06_on_that_structure": {"vacuum_step_hafnia_less_silica_eV": 0.792, "slab_gap_eV": 1.321}, "structure_from_the_learned_potentials": {"cell_angstrom": [10.5, 10.5, 30.0], "elements": "O Si Si O O Si Si O O Si O O Si O O O O O Si O O O O O O O O O Si O O Si O O O Si Si O O O Si O O O Si O O Si O O Si Si Si O Si O O O O Si O O Si Si Si O Si Si O O O O Hf Hf O Hf Hf O O O Hf Hf O O O O O O O O O O Hf O O O Hf Hf Hf O O O O O O Hf O Hf O O O O O O O O O Hf Hf Hf O O O Hf O O O Hf O O Hf Hf Hf O O Hf O O Hf O O Hf O Hf Sr O O Sr Sr Sr O O Sr O O O Tc Sr Tc O O O O O O", "tags": "100010111110100100110000101010101110111100001000010111000110101000100110121112112212122212122221121221112221121211222221211111121211212222111122111111111111111111111", "positions_angstrom": [[10.438, 0.198, 9.953], [2.773, 7.508, 6.204], [5.548, 6.995, 7.009], [3.584, 1.217, 7.95], [0.902, 8.3, 9.951], [3.217, 6.475, 8.715], [0.167, 4.22, 10.233], [5.801, 3.807, 13.472], [4.277, 10.202, 10.229], [6.144, 5.511, 17.348], [7.543, 2.623, 9.424], [2.497, 7.604, 7.804], [0.776, 1.505, 10.408], [8.548, 8.969, 6.047], [0.393, 4.509, 6.783], [6.447, 1.978, 15.35], [6.854, 7.806, 7.521], [10.115, 5.268, 9.146], [3.786, 1.104, 9.548], [1.754, 4.811, 18.423], [9.142, 8.653, 8.617], [6.147, 5.694, 6.247], [2.276, 0.732, 5.817], [8.913, 0.657, 7.584], [0.323, 2.778, 9.489], [10.33, 0.14, 5.439], [8.422, 2.109, 12.965], [8.212, 4.478, 7.49], [5.752, 3.432, 15.085], [4.796, 1.503, 5.667], [4.177, 0.666, 12.798], [2.027, 4.667, 6.737], [3.195, 6.641, 10.284], [5.119, 8.814, 12.251], [2.364, 1.381, 10.251], [0.05, 9.358, 9.037], [6.033, 3.285, 9.547], [6.308, 6.288, 12.464], [2.423, 9.333, 11.934], [1.656, 6.844, 12.223], [6.69, 4.342, 6.948], [7.545, 0.778, 5.323], [4.416, 7.71, 6.052], [2.776, 3.269, 6.327], [3.973, 9.872, 11.875], [5.593, 3.934, 8.09], [2.401, 5.958, 5.769], [9.656, 5.201, 7.599], [9.346, 6.672, 6.988], [10.318, 3.783, 13.763], [8.824, 0.057, 6.052], [5.525, 4.929, 12.276], [1.26, 8.29, 11.558], [7.937, 9.405, 12.856], [1.202, 10.078, 6.144], [2.55, 5.073, 8.225], [4.798, 6.534, 8.369], [1.596, 4.606, 10.904], [4.933, 2.173, 9.992], [6.364, 1.635, 6.08], [6.001, 4.285, 10.817], [6.475, 1.238, 7.662], [9.689, 2.857, 12.485], [3.366, 1.736, 6.434], [7.773, 1.135, 8.646], [0.888, 9.844, 7.735], [2.594, 5.731, 11.497], [8.456, 7.984, 7.312], [6.737, 3.186, 5.835], [3.858, 5.109, 12.274], [7.48, 0.087, 9.83], [1.851, 8.677, 5.551], [4.574, 3.632, 20.575], [4.459, 2.226, 24.251], [8.049, 1.67, 20.229], [7.908, 3.777, 19.943], [4.33, 8.788, 20.551], [2.708, 1.078, 24.675], [1.071, 10.237, 18.912], [5.809, 9.817, 15.844], [2.706, 10.144, 23.148], [6.212, 10.142, 23.146], [4.364, 10.105, 18.946], [4.459, 3.479, 22.669], [2.769, 1.503, 17.277], [6.211, 8.77, 24.616], [9.709, 8.769, 24.627], [7.97, 8.731, 22.664], [4.202, 3.23, 15.563], [2.707, 6.331, 24.676], [6.426, 4.603, 15.984], [4.459, 0.755, 22.86], [9.706, 4.889, 23.152], [7.958, 6.007, 22.856], [6.21, 1.078, 24.674], [5.588, 7.74, 19.418], [7.549, 0.535, 16.344], [4.458, 7.477, 24.248], [0.85, 8.894, 20.446], [0.951, 8.731, 22.664], [7.961, 3.481, 22.667], [1.254, 3.491, 16.077], [10.326, 8.689, 12.185], [3.426, 3.021, 19.041], [0.958, 0.758, 22.859], [2.706, 4.89, 23.154], [4.458, 6.004, 22.861], [0.894, 4.068, 20.15], [9.694, 3.212, 19.011], [6.21, 3.519, 24.622], [2.748, 4.615, 21.021], [7.961, 0.758, 22.856], [6.751, 10.433, 18.102], [1.186, 2.082, 20.083], [0.958, 3.48, 22.672], [2.705, 8.77, 24.616], [6.209, 6.329, 24.675], [7.961, 2.225, 24.25], [6.209, 4.891, 23.151], [5.466, 8.741, 17.581], [4.46, 8.73, 22.664], [9.184, 2.24, 15.802], [9.896, 10.247, 20.984], [6.2, 0.926, 19.752], [9.627, 4.861, 20.942], [3.747, 8.107, 17.034], [1.258, 7.104, 16.997], [7.96, 7.477, 24.247], [9.37, 4.989, 16.15], [9.704, 3.517, 24.626], [9.892, 1.139, 19.42], [3.031, 3.528, 17.229], [0.955, 7.478, 24.248], [2.621, 7.692, 19.864], [9.706, 6.325, 24.676], [9.709, 10.139, 23.15], [9.709, 1.074, 24.677], [0.956, 6.006, 22.86], [2.809, 1.014, 19.302], [6.272, 4.762, 21.048], [2.701, 10.059, 21.02], [2.708, 6.728, 18.068], [2.709, 3.52, 24.627], [0.958, 2.224, 24.254], [7.864, 7.254, 20.506], [9.168, 0.525, 17.675], [0.218, 9.956, 14.442], [6.78, 8.307, 10.653], [10.202, 8.745, 17.203], [3.886, 0.69, 15.211], [0.393, 1.878, 11.943], [7.254, 5.188, 18.514], [6.326, 7.843, 14.319], [6.387, 7.056, 16.819], [9.551, 4.064, 11.392], [8.404, 9.546, 15.401], [10.114, 3.636, 15.537], [6.587, 1.127, 12.045], [9.43, 9.028, 13.798], [4.482, 5.249, 17.673], [6.132, 2.93, 19.25], [10.015, 7.834, 19.547], [6.096, 9.897, 21.055], [9.391, 7.434, 14.38], [4.457, 1.614, 20.601]]}, "structure_after_r2SCAN": {"cell_angstrom": [10.5, 10.5, 30.0], "elements": "O Si Si O O Si Si O O Si O O Si O O O O O Si O O O O O O O O O Si O O Si O O O Si Si O O O Si O O O Si O O Si O O Si Si Si O Si O O O O Si O O Si Si Si O Si Si O O O O Hf Hf O Hf Hf O O O Hf Hf O O O O O O O O O O Hf O O O Hf Hf Hf O O O O O O Hf O Hf O O O O O O O O O Hf Hf Hf O O O Hf O O O Hf O O Hf Hf Hf O O Hf O O Hf O O Hf O Hf Sr O O Sr Sr Sr O O Sr O O O Tc Sr Tc O O O O O O", "tags": "100010111110100100110000101010101110111100001000010111000110101000100110121112112212122212122221121221112221121211222221211111121211212222111122111111111111111111111", "positions_angstrom": [[10.457, 0.196, 9.965], [2.773, 7.508, 6.204], [5.548, 6.995, 7.009], [3.584, 1.217, 7.95], [0.891, 8.278, 9.918], [3.217, 6.475, 8.715], [0.104, 4.218, 10.262], [5.733, 3.882, 13.332], [4.156, 10.174, 10.151], [5.906, 5.724, 17.144], [7.536, 2.622, 9.418], [2.497, 7.604, 7.804], [0.75, 1.527, 10.439], [8.548, 8.969, 6.047], [0.393, 4.509, 6.783], [5.991, 2.107, 15.233], [6.854, 7.806, 7.521], [10.115, 5.268, 9.146], [3.743, 1.123, 9.547], [1.509, 5.089, 18.126], [9.142, 8.653, 8.617], [6.147, 5.694, 6.247], [2.276, 0.732, 5.817], [8.913, 0.657, 7.584], [0.26, 2.781, 9.512], [10.33, 0.14, 5.439], [8.387, 2.026, 12.976], [8.212, 4.478, 7.49], [5.443, 3.61, 14.933], [4.796, 1.503, 5.667], [4.096, 0.697, 12.661], [2.027, 4.667, 6.737], [3.145, 6.659, 10.273], [4.964, 8.789, 12.161], [2.341, 1.473, 10.255], [0.05, 9.358, 9.037], [6.02, 3.269, 9.529], [6.262, 6.354, 12.293], [2.283, 9.395, 11.904], [1.591, 6.889, 12.218], [6.69, 4.342, 6.948], [7.545, 0.778, 5.323], [4.416, 7.71, 6.052], [2.776, 3.269, 6.327], [3.851, 9.874, 11.8], [5.593, 3.934, 8.09], [2.401, 5.958, 5.769], [9.656, 5.201, 7.599], [9.346, 6.672, 6.988], [10.112, 3.83, 13.825], [8.824, 0.057, 6.052], [5.462, 4.999, 12.162], [1.146, 8.314, 11.544], [7.803, 9.391, 12.663], [1.202, 10.078, 6.144], [2.55, 5.073, 8.225], [4.798, 6.534, 8.369], [1.523, 4.633, 10.931], [4.94, 2.141, 9.982], [6.364, 1.635, 6.08], [5.936, 4.33, 10.727], [6.475, 1.238, 7.662], [9.617, 2.861, 12.522], [3.366, 1.736, 6.434], [7.773, 1.135, 8.646], [0.888, 9.844, 7.735], [2.518, 5.778, 11.491], [8.456, 7.984, 7.312], [6.737, 3.186, 5.835], [3.802, 5.167, 12.234], [7.464, 0.082, 9.809], [1.851, 8.677, 5.551], [4.308, 3.916, 20.276], [4.189, 2.508, 23.941], [7.801, 1.918, 19.906], [7.654, 4.01, 19.727], [4.079, 9.06, 20.268], [2.438, 1.36, 24.365], [0.837, 10.501, 18.611], [5.743, 9.944, 15.551], [2.436, 10.426, 22.838], [5.941, 10.424, 22.836], [4.148, 10.371, 18.634], [4.188, 3.761, 22.359], [2.55, 1.724, 16.977], [5.94, 9.051, 24.306], [9.439, 9.05, 24.317], [7.699, 9.013, 22.355], [3.854, 3.558, 15.266], [2.436, 6.612, 24.366], [6.17, 4.776, 15.795], [4.188, 1.036, 22.55], [9.436, 5.17, 22.842], [7.688, 6.289, 22.546], [5.939, 1.359, 24.364], [5.337, 7.98, 19.152], [7.317, 0.781, 16.119], [4.188, 7.759, 23.938], [0.614, 9.168, 20.169], [0.68, 9.013, 22.355], [7.691, 3.763, 22.358], [0.695, 3.366, 16.266], [10.16, 8.66, 12.067], [3.203, 3.273, 18.714], [0.687, 1.04, 22.549], [2.435, 5.172, 22.844], [4.187, 6.286, 22.552], [0.628, 4.349, 19.872], [9.428, 3.486, 18.714], [5.94, 3.801, 24.312], [2.487, 4.898, 20.69], [7.69, 1.04, 22.546], [6.54, 10.66, 17.841], [0.946, 2.364, 19.744], [0.687, 3.762, 22.362], [2.434, 9.052, 24.306], [5.938, 6.611, 24.365], [7.69, 2.506, 23.94], [5.938, 5.173, 22.841], [5.28, 8.962, 17.343], [4.189, 9.011, 22.355], [8.456, 2.777, 15.828], [9.647, 10.523, 20.656], [5.93, 1.2, 19.461], [9.358, 5.143, 20.639], [3.564, 8.405, 16.716], [1.118, 7.332, 16.623], [7.69, 7.759, 23.937], [9.267, 5.406, 16.081], [9.434, 3.799, 24.316], [9.659, 1.41, 19.12], [2.698, 3.759, 16.962], [0.685, 7.76, 23.939], [2.38, 7.991, 19.528], [9.435, 6.607, 24.367], [9.438, 10.421, 22.84], [9.438, 1.356, 24.367], [0.686, 6.287, 22.551], [2.57, 1.267, 19.013], [5.992, 5.041, 20.742], [2.451, 10.334, 20.701], [2.528, 6.987, 17.762], [2.438, 3.801, 24.317], [0.687, 2.506, 23.944], [7.654, 7.484, 20.223], [8.973, 0.784, 17.345], [0.183, 9.945, 14.213], [6.706, 8.286, 10.612], [10.079, 8.984, 16.968], [3.688, 0.787, 15.058], [0.362, 1.927, 11.971], [7.035, 5.437, 18.28], [6.141, 7.888, 14.174], [6.176, 7.252, 16.587], [9.467, 4.051, 11.402], [8.319, 9.849, 15.122], [9.713, 3.891, 15.58], [6.504, 1.112, 12.03], [9.272, 9.11, 13.692], [4.247, 5.519, 17.434], [5.882, 3.194, 18.968], [9.816, 8.082, 19.249], [5.829, 10.175, 20.746], [9.205, 7.543, 14.327], [4.192, 1.886, 20.302]]}, "run_times": ["melt and quench of 2 cells with the learned potential PET-MAD, 64 runs (165 atoms): 2,570 to 5,866 s each on 4 vCPUs (AMD EPYC, Intel Xeon).", "r²SCAN relaxation, 127 runs (165 atoms): 171 to 1,228 s each on 16 vCPUs (AMD EPYC, Intel Xeon).", "HSE06 single point, 4 runs (165 atoms): 699 to 2,235 s each on 16 vCPUs (AMD EPYC, Intel Xeon)."]}